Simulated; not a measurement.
{"formula": "Co3Ir5", "space_group": "Cmmm", "property": "Bader charges", "method": {"name": "r²SCAN, with Bader's analysis of the density", "program": "our DFT code", "known_error": "In our tests on over 100 crystals, our DFT code's and VASP's mean charges of an element differed by 0.01 e in the median, and by about 0.3 e at most, in perchlorates, where our DFT code's match a calculation with all the electrons."}, "notes": ["Sites are numbered by element in the order of the structure's list, and are given only where an element's atoms differ by 0.05 e or more.", "A Bader charge is not an oxidation state: in a salt it's usually smaller, and in an alloy it also counts how the atoms share the space.", "Our own script averages the atoms' charges, and gives any maximum of the density on a bond between two like atoms of a non-metal or metalloid to those atoms.", "Electrons between the atoms, as in an electride, count as an atom's unless the density has a maximum there.", "The values leave out spin–orbit coupling.", "The remaining notes are on the crystal's structure and ground state.", "r²SCAN puts the magnetic metals Cr, Fe and Co too low in energy beside many of their compounds, so one that has been made can seem unstable, most of all where that element is among its competing phases.", "r²SCAN can give a metal moments that are too large, or that the real one lacks, and can choose the wrong order."], "caution": "The crystal's structure or ground state is in some doubt; see the notes after the results.", "values": {"mean_charges_e": {"Co": 0.53, "Ir": -0.32}, "charges_of_unlike_sites_e": {"Ir1": -0.17, "Ir2": -0.35, "Ir3": -0.36}, "mean_basin_volumes_Å3": {"Co": 9.5, "Ir": 15.3}}, "structure": {"cell": {"a": 7.336, "b": 7.609, "c": 3.774}, "sites": [["Co", "2a", 0, 0, 0], ["Co", "4j", 0, 0.256, 0.5], ["Ir", "2b", 0.5, 0, 0], ["Ir", "4e", 0.25, 0.25, 0], ["Ir", "4h", 0.2423, 0, 0.5]], "relaxed_in": "r²SCAN", "starting_structure": "a calculated one from the Alexandria database"}, "ground_state": {"method": "r²SCAN", "program": "our DFT code", "energy_above_hull_meV_per_atom": 61, "magnetic_order": "antiferromagnetic"}, "notes_on_the_results": {"notes": ["The remaining notes are on the crystal's structure and ground state.", "Another structure of this formula, one from Alexandria in space group C2/c, lies 18 meV per atom below the crystal.", "In its magnetic order, a distortion shifts atoms by up to 0.02 Å, which is averaged out in the structure that is given."]}, "run_times": {"this_property": ["Our DFT code, r²SCAN single point with Bader charges (16 atoms, 500 k-points, spin-polarised): 96 s on 16 vCPUs (AMD EPYC)."]}}